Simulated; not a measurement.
{"formula": "Ti3Si0.5Ge0.5C2", "space_group": "P6_3/mmc", "property": "random alloy", "of": {"alloy": "Ti3Si1-xGexC2", "x": 0.5}, "method": {"name": "r²SCAN on a special quasirandom cell of 84 atoms, at 0 K and without the entropy of mixing", "program": "The DFT code, and icet 4.0 for the arrangement", "known_error": "We have no test on such alloys, and in our tests on eight alloys of two metals, the mixing energy missed the measured or fitted one by 17 meV per atom on average, and by 48 in Cu–Au."}, "notes": ["In our tests two codes' mixing energies differed by up to 1.3 meV per atom, which here would be 0.03 eV in the interaction parameter.", "Neither end member was found to have moments, and the cell was calculated without spin.", "The cell has only 14 shared sites, so it is a rough stand-in for a random alloy.", "The distances are means over each shared site's 12 nearest atoms.", "Our list of phases has no other structure of this formula, so none was compared."], "structure": {"cell": {"a": 3.079, "c": 17.738}, "sites": [["Ti", "2a", 0, 0, 0], ["Ti", "4f", "1/3", "2/3", 0.1339], [{"Si": 0.5, "Ge": 0.5}, "2b", 0, 0, 0.25], ["C", "4f", "1/3", "2/3", 0.5722]], "relaxed_in": "r²SCAN", "starting_structure": "one between the relaxed Ti3SiC2 and Ti3GeC2, both begun in the structure of Ti3SiC2, which is a measured one from the Crystallography Open Database"}, "values": {"mixing_energy_meV_per_atom": 0.8, "interaction_parameter_eV_per_shared_site": 0.019, "formation_energy_eV_per_atom": -0.939, "density_g_per_cm3": 4.97, "volume_Å3_per_atom": 12.14, "volume_above_vegards_law_percent": 0.0, "mean_nearest_neighbour_distances_Å": {"Ti–Si": 2.71, "Ti–Ge": 2.73, "Si–Si": 3.05, "Si–Ge": 3.09, "Ge–Ge": 3.1}}, "ground_state": {"method": "r²SCAN", "program": "dft", "energy_above_hull_meV_per_atom": 1}, "notes_on_the_results": {"notes": ["The mixing energy takes the end members on the cell's own k-points, and would be 1.1 meV per atom with them on their usual meshes. In our tests on small cells of metals, the k-points left errors of up to 4 meV per atom in the mixing energy.", "The structure is the supercell's average, in Ti3SiC2's symmetry, and the atoms lie up to 0.06 Å from its sites. A learned potential took the relaxation's first steps, and DFT finished it.", "The formation energy is relative to ω-Ti (lower in r²SCAN than its usual form), diamond Ge, diamond Si and graphite."]}, "run_times": {"this_property": ["r²SCAN single point, 12 runs (12 atoms): from 7 s (128 k-points, spin-polarised) to 57 s (756 k-points) on 4 vCPUs, summing to 3.9 min.", "r²SCAN single point (84 atoms, 108 k-points): 5.2 min on 16 vCPUs (AMD EPYC).", "r²SCAN relaxation (12 atoms, 432 k-points, 6 steps): 45 s on 4 vCPUs (AMD EPYC 7R43).", "r²SCAN relaxation, 2 runs: 12 s (12 atoms, 432 k-points, 6 steps) and 5.2 min (84 atoms, 50 k-points, 4 steps) on 16 vCPUs (AMD EPYC).", "r²SCAN single point with band energies (12 atoms, 507 k-points, bands at 153 k-points): 16 s on 4 vCPUs (AMD EPYC 9R45).", "r²SCAN single point with band energies (12 atoms, 507 k-points, bands at 153 k-points): 9 s on 16 vCPUs (AMD EPYC).", "The learned potential PET-MAD, first guess at the structure, which DFT may not use (12 atoms): 13 s on 4 vCPUs (AMD EPYC).", "The learned potential PET-MAD, relaxations of the shaken end members, with the choice of their supercell (84 atoms): 40 s on 4 vCPUs (Intel Xeon).", "icet and the learned potential PET-MAD, search for a special quasirandom structure, and its relaxation to start DFT from (84 atoms): 33 s on 4 vCPUs (Intel Xeon).", "Together these used 3.3 vCPU-hours.", "Its runs, timed or not, include those on its pure end members."]}}